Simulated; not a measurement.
{"formula": "PdIrO4", "space_group": "P2/m", "property": "a calculation that gave no result", "of": {"calculation": "magnetocrystalline anisotropy", "settings": {"functional": "r2SCAN", "self-consistent": false}}, "method": {"name": "magnetocrystalline anisotropy, for the crystal as relaxed in r²SCAN", "program": "dft"}, "notes": ["The remaining notes are on the crystal's structure and ground state.", "Without a U, r²SCAN can turn an insulating oxide or halide with moments into a metal.", "The magnetic orders were compared without spin–orbit coupling, which is strong on Ir, and can change which is lowest.", "r²SCAN can give a metal moments that are too large, or that the real one lacks, and can choose the wrong order."], "caution": "The crystal's structure or ground state is in some doubt; see the notes after the results.", "structure": {"cell": {"a": 4.431, "b": 3.162, "c": 4.568, "beta": 90.34}, "sites": [["Pd", "1a", 0, 0, 0], ["Ir", "1h", 0.5, 0.5, 0.5], ["O", "2m", 0.2841, 0, 0.6617], ["O", "2n", 0.2284, 0.5, 0.1719]], "relaxed_in": "r²SCAN", "starting_structure": "a calculated one, made by putting other elements into a structure from the Materials Project or the Crystallography Open Database and relaxing it with the learned potential PET-OMat"}, "ground_state": {"method": "r²SCAN", "program": "dft", "energy_above_hull_meV_per_atom": 0, "magnetic_order": "antiferromagnetic"}, "notes_on_the_results": {"notes": ["The anisotropy is not settled, since the spins' response to spin–orbit coupling could not be solved.", "The remaining notes are on the crystal's structure and ground state.", "The crystal's relaxation began in space group Cmmm with 6 atoms in the primitive cell, and didn't keep that symmetry.", "Against the structure on which the magnetic orders were first compared, the lowest one's relaxation strains the crystal by up to 1.6% and shifts atoms by up to 0.18 Å.", "Spin–orbit coupling takes the ground state's density of states at the Fermi level from 0.18 to 0.28 per eV per atom."]}, "run_times": {"this_calculation": ["r²SCAN single point with force-theorem magnetic anisotropy, stopped by an error (12 atoms, 320 k-points, spin-polarised): 56 s on 16 vCPUs (Intel Xeon)."]}}